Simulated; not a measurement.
{"formula": "SmMgPt", "space_group": "P-62m", "property": "vacancy", "of": {"defect": "Pt vacancy", "site": ["Pt", "2d", "1/3", "2/3", 0.5], "charge": 0}, "method": {"name": "r²SCAN supercell, relaxed in a fixed cell", "program": "our DFT code", "known_error": "In 25 pure metals the vacancy's energy was 0.3 eV from the measured one on average and up to 1.1 eV off; no alloy or metallic compound was checked, and of magnetic compounds only two oxides, whose O vacancies were 0.3 and 0.9 eV too high."}, "notes": ["It is in a supercell of 54 atoms that repeats every 11.1 Å.", "The 4f electrons of Sm are held in the core, so their moments are left out, and their number can't change beside a vacancy.", "In the compound the chemical potential of Pt is at most its element's, and wherever it is lower, the vacancy costs less by as much.", "An element's sites are numbered in the order in which the structure lists them.", "The values leave out spin–orbit coupling.", "The remaining notes are on the crystal's structure and ground state.", "Sm is calculated as trivalent, with its 4f electrons held in the core, so their moment and levels are left out. Its PAW file is pslibrary's, regenerated with an added f projector that was set by agreement with VASP.", "The ground state's values with spin–orbit coupling are our DFT code's without it, plus the changes that VASP finds in r²SCAN, since our DFT code can't add it with our PAW files that hold 4f electrons in the core."], "structure": {"cell": {"a": 7.466, "c": 4.092}, "sites": [["Sm", "3f", 0.4119, 0, 0], ["Mg", "3g", 0.7588, 0, 0.5], ["Pt", "1a", 0, 0, 0], ["Pt", "2d", "1/3", "2/3", 0.5]], "relaxed_in": "r²SCAN", "starting_structure": "a measured one from the Crystallography Open Database"}, "values": {"formation_energy_with_its_atom_put_in_its_element_eV": 3.08, "the_same_with_no_atom_moved_eV": 3.23, "element_as": "fcc Pt (space group Fm-3m)", "change_of_net_moment_without_4f_moments_muB": 0.0}, "ground_state": {"method": "r²SCAN", "program": "our DFT code", "energy_above_hull_meV_per_atom": 0, "magnetic_order_without_4f_moments": "none"}, "notes_on_the_results": {"notes": ["Of the sites that DFT relaxed, the cheapest is Pt2.", "Relaxing moves the nearest atoms: 3 Mg by 0.05 Å outwards; 6 Sm by 0.08 Å outwards.", "A learned potential (PET-OMat) gave DFT its first guesses, and found no other low minimum by pushing the atoms around this vacancy. Also relaxed: Pt1, 0.15 eV higher (its largest move is Sm's 0.12 Å)."]}, "run_times": {"this_property": ["The learned potential PET-OMat, relaxations of a supercell with a vacancy (53 atoms, 2 defect positions): 30 s on 16 vCPUs (AMD EPYC).", "Our DFT code, r²SCAN relaxation in a fixed cell, 3 runs (3×3×3 k-mesh, 4 steps): from 36 s to 57 s (both of those: 53 atoms) on 16 vCPUs (Intel Xeon), summing to 2.3 min.", "Our DFT code, r²SCAN single point, 9 runs: from 15 s (53 atoms, 3×3×3 k-mesh) to 5.2 min (53 atoms, 175 k-points) on 16 vCPUs, summing to 17 min.", "Our DFT code, r²SCAN single point (9 atoms, 162 k-points): 20 s on 4 vCPUs (Intel Xeon).", "Together these used 5.4 vCPU-hours.", "Its runs, timed or not, include those on the perfect crystal, but not any shared ones behind its element's energy."]}}